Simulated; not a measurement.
{"material": "amorphous Ti₄₉Ta₃₁Al₂₀ oxide", "family": "optical oxide films and glasses", "design": {"base": "Ti", "second": "Al", "second_percent": 20, "third": "Ta", "third_percent": 31, "fourth": null, "fourth_percent": 0}, "nominal_atomic_percent": {"Al": 6.55, "O": 67.27, "Ta": 10.15, "Ti": 16.04}, "method": "One cell of this glass, which learned potentials quenched from the melt and DFT then relaxed. One cell's values scatter about the glass's. Springs kept the hot anions from pairing. So fast a quench leaves more disorder than a real glass has, and the composition may really crystallise or unmix. VASP then calculated the cells in r²SCAN+rVV10 at one k-point, without spin. A cell counts as relaxed if no force is over 0.15 eV/Å. A learned potential proposes how the ions follow a strain or a field, and directions in which it slides are pinned. That can leave one cell's modulus a fifth too high. The moduli are Voigt's averages, an upper bound. Neighbours are counted within 1.32 times the cation's usual distance to its three nearest anions, and their means are over the cations. The mean bond length averages each kind of bond's median. The formation energy is from the elements' crystals and molecules, whose runs had their own cutoff and k-meshes, with no correction. The electrons' responses are plain r²SCAN's. The spectrum is of independent electrons on a finer mesh, with the empty bands raised by HSE06's shift. Tauc's line is fitted where α is 30,000 to 200,000 per cm, and no gap is given where it ends well below the cells' lowest transitions. The index is at 633 nm, from ε∞ in a finite field, with that spectrum's dispersion.", "check_against_measurements": {"summary": "Against measurements on dense films and bulk glasses of oxides and oxynitrides, this method's mean error, and its root-mean-square error in a change, were: density 1% low and 5% (45 cases); Young's modulus 18% low and 21% (29 cases); index 1% high and 3% (34 cases); dielectric constant κ 3% low and 37% (76 cases); Tauc gap 13% low and 23% (31 cases, and 1 with no value). Over amorphous materials of all sorts, they were 1% high and 2% for 50 bond lengths, and 1% high and 13% for 53 coordination numbers. No formation energy or thermal conductivity was compared.", "properties": {"density": {"bar": "met", "least_change_taken_as_resolved": "12%"}, "Young's modulus": {"bar": "missed, with an error in a change of 21% (23% among films), against a bar of 11% and 64% for predicting no change", "least_change_taken_as_resolved": "26%"}, "refractive index": {"bar": "missed, with an error in a change of 4.1% among films, against a bar of 3.5% and 19% for predicting no change", "least_change_taken_as_resolved": "7%"}, "dielectric constant κ": {"bar": "missed, with an error in a change of 37% (45% among films), against a bar of 15% and 90% for predicting no change", "least_change_taken_as_resolved": "57%"}, "Tauc gap": {"bar": "missed, with an error in a change of 23%, against a bar of 9% and 39% for predicting no change", "least_change_taken_as_resolved": "26%"}, "mean bond length": {"bar": "missed, with an error in a change of 2.7% among films, against a bar of 2% and 22% for predicting no change", "least_change_taken_as_resolved": "4%"}, "mean coordination number": {"bar": "missed, with an error in a change of 13% (15% among films), against a bar of 10% and 69% for predicting no change", "least_change_taken_as_resolved": "17%"}}}, "atoms_in_the_cell": {"Al": 7, "O": 70, "Ta": 11, "Ti": 16}, "density_g_per_cm3": 5.357, "youngs_modulus_gpa": 97.745, "mean_coordination": 5.412, "mean_bond_length_angstrom": 1.915, "formation_energy_ev_per_atom": -3.18, "bulk_modulus_gpa": 75.175, "shear_modulus_gpa": 38.084, "failures": [], "structure_from_the_learned_potential": {"cubic_cell_side_angstrom": 10.835, "positions_angstrom": {"Al": [[8.585, 7.013, 9.721], [9.295, 7.703, 1.833], [2.079, 7.807, 6.163], [0.546, 5.958, 8.598], [6.722, 6.998, 1.523], [7.16, 1.911, 9.28], [8.316, 4.767, 4.788]], "O": [[5.896, 2.319, 5.02], [7.741, 8.543, 9.4], [6.134, 7.888, 5.045], [5.787, 8.084, 0.401], [10.398, 7.117, 9.591], [6.65, 10.552, 3.673], [1.902, 0.016, 1.029], [6.423, 5.174, 1.117], [10.405, 2.763, 2.574], [7.237, 10.344, 0.716], [6.214, 2.925, 8.092], [5.504, 1.432, 9.889], [0.222, 1.728, 8.764], [1.858, 6.99, 7.777], [2.911, 2.062, 9.981], [1.021, 6.562, 5.2], [0.863, 2.711, 0.303], [10.514, 1.057, 4.761], [7.793, 4.094, 6.465], [4.122, 2.808, 6.818], [4.191, 9.836, 10.329], [9.964, 1.039, 0.156], [4.481, 0.81, 2.283], [8.67, 2.773, 8.631], [5.018, 5.36, 7.043], [9.43, 9.036, 4.578], [3.347, 8.975, 6.653], [9.752, 10.758, 6.862], [3.754, 0.476, 4.659], [8.773, 6.453, 4.994], [1.523, 9.796, 3.966], [3.97, 4.181, 9.325], [7.6, 0.219, 8.966], [10.121, 9.781, 9.072], [7.756, 8.063, 2.71], [1.783, 10.105, 9.17], [3.51, 8.976, 2.103], [10.27, 6.466, 2.535], [6.368, 5.001, 4.837], [3.405, 6.796, 5.266], [1.226, 5.077, 1.035], [7.418, 9.925, 6.165], [5.78, 3.278, 2.472], [1.742, 1.412, 2.986], [4.046, 7.433, 9.073], [5.431, 6.636, 2.828], [9.84, 0.166, 2.367], [1.968, 2.821, 5.344], [8.332, 4.497, 3.02], [8.282, 6.913, 0.602], [8.979, 7.992, 7.248], [0.555, 8.753, 6.259], [3.89, 4.818, 3.888], [1.981, 8.064, 10.797], [1.977, 5.388, 9.522], [8.052, 5.602, 8.843], [3.535, 3.641, 1.34], [9.819, 3.768, 5.118], [3.725, 0.639, 7.917], [10.256, 8.832, 0.902], [1.47, 0.379, 6.51], [1.073, 4.446, 3.618], [3.82, 6.122, 0.908], [5.7, 9.492, 8.259], [7.883, 2.329, 0.081], [9.38, 4.163, 0.693], [10.554, 4.351, 9.107], [2.462, 4.807, 6.829], [7.631, 1.814, 2.522], [10.292, 5.752, 7.155]], "Ta": [[8.405, 9.736, 7.771], [5.861, 3.759, 6.374], [3.747, 7.928, 0.518], [5.89, 1.494, 3.324], [9.889, 2.824, 10.148], [2.342, 3.927, 10.803], [2.84, 10.658, 2.914], [7.468, 9.072, 4.45], [3.465, 5.77, 8.233], [2.997, 1.366, 6.106], [2.254, 5.087, 4.968]], "Ti": [[0.338, 1.287, 1.759], [2.803, 0.248, 10.318], [0.197, 2.74, 4.38], [5.162, 6.425, 4.622], [8.456, 0.679, 1.257], [8.995, 4.525, 7.852], [4.429, 2.284, 8.773], [10.674, 4.811, 2.119], [4.712, 4.827, 2.118], [7.582, 3.768, 1.618], [6.369, 9.609, 10.086], [0.357, 0.168, 8.071], [0.025, 10.152, 5.087], [0.325, 8.711, 10.248], [3.957, 9.328, 8.237], [10.049, 7.208, 5.944]]}}, "structure_relaxed_by_dft": {"cubic_cell_side_angstrom": 10.801, "positions_angstrom": {"Al": [[8.57, 6.976, 9.725], [9.276, 7.682, 1.844], [2.06, 7.809, 6.147], [0.549, 5.946, 8.571], [6.711, 6.945, 1.547], [7.114, 1.926, 9.279], [8.285, 4.761, 4.771]], "O": [[5.912, 2.277, 5.02], [7.753, 8.517, 9.447], [6.122, 7.84, 5.079], [5.777, 8.028, 0.422], [10.363, 7.102, 9.553], [6.636, 10.477, 3.594], [1.943, 0.045, 1.003], [6.393, 5.137, 1.119], [10.366, 2.744, 2.571], [7.206, 10.295, 0.761], [6.186, 2.915, 8.064], [5.453, 1.481, 9.911], [0.18, 1.75, 8.735], [1.878, 6.974, 7.762], [2.852, 2.076, 9.896], [0.992, 6.567, 5.198], [0.856, 2.695, 0.315], [10.485, 1.049, 4.738], [7.773, 4.093, 6.45], [4.097, 2.779, 6.808], [4.223, 9.775, 10.198], [9.928, 1.029, 0.166], [4.471, 0.799, 2.238], [8.616, 2.785, 8.614], [4.98, 5.361, 6.935], [9.422, 8.997, 4.559], [3.364, 8.954, 6.619], [9.651, 10.731, 6.834], [3.777, 0.497, 4.622], [8.715, 6.454, 4.965], [1.558, 9.763, 3.993], [4.014, 4.194, 9.317], [7.567, 0.246, 8.995], [10.021, 9.74, 9.02], [7.731, 8.021, 2.706], [1.679, 10.127, 9.18], [3.506, 8.941, 2.035], [10.276, 6.48, 2.565], [6.37, 4.949, 4.791], [3.361, 6.801, 5.204], [1.194, 5.067, 1.012], [7.369, 10.006, 6.077], [5.767, 3.246, 2.478], [1.748, 1.406, 2.98], [4.095, 7.41, 9.04], [5.41, 6.589, 2.84], [9.844, 0.143, 2.375], [1.96, 2.784, 5.323], [8.349, 4.504, 3.003], [8.278, 6.844, 0.634], [8.852, 7.988, 7.189], [0.528, 8.738, 6.307], [3.886, 4.776, 3.905], [1.97, 8.047, 10.694], [1.978, 5.338, 9.461], [7.978, 5.606, 8.822], [3.512, 3.589, 1.368], [9.786, 3.77, 5.109], [3.738, 0.592, 7.925], [10.21, 8.816, 0.887], [1.449, 0.361, 6.508], [1.069, 4.435, 3.601], [3.785, 6.065, 0.887], [5.869, 9.413, 8.157], [7.855, 2.333, 0.101], [9.355, 4.165, 0.7], [10.5, 4.359, 9.081], [2.437, 4.784, 6.807], [7.635, 1.819, 2.542], [10.241, 5.77, 7.147]], "Ta": [[8.267, 9.71, 7.747], [5.853, 3.732, 6.33], [3.735, 7.874, 0.457], [5.874, 1.453, 3.315], [9.844, 2.819, 10.119], [2.343, 3.922, 10.789], [2.853, 10.616, 2.877], [7.453, 9.029, 4.451], [3.466, 5.758, 8.201], [2.983, 1.341, 6.091], [2.242, 5.086, 4.952]], "Ti": [[0.377, 1.298, 1.733], [2.812, 0.25, 10.219], [0.189, 2.733, 4.372], [5.147, 6.39, 4.648], [8.46, 0.659, 1.305], [8.949, 4.54, 7.842], [4.405, 2.315, 8.754], [10.619, 4.816, 2.13], [4.708, 4.791, 2.126], [7.574, 3.734, 1.622], [6.383, 9.55, 10.13], [0.281, 0.178, 8.036], [0.038, 10.124, 5.083], [0.303, 8.716, 10.192], [4.117, 9.312, 8.147], [9.987, 7.211, 5.921]]}}, "run_times": ["melt and quench on the learned potential PET-MAD-S 1.6 (with VASP's single points, to correct its pressure), 6 runs (98 to 104 atoms): 7,058 to 13,360 s each on 4 vCPUs (AMD EPYC).", "r²SCAN+rVV10 relaxation in VASP, 6 runs (98 to 104 atoms): 454 to 2,399 s each on 16 vCPUs (AMD EPYC, Intel Xeon).", "r²SCAN response to a field in VASP, 4 runs (98 to 103 atoms): 960 to 2,029 s each on 16 vCPUs (AMD EPYC, Intel Xeon).", "r²SCAN+rVV10 force constants in VASP, 4 runs (98 to 103 atoms): 533 to 917 s each on 16 vCPUs (AMD EPYC, Intel Xeon).", "r²SCAN+rVV10 elastic constants in VASP, 6 runs (98 to 104 atoms): 897 to 1,613 s each on 16 vCPUs (AMD EPYC, Intel Xeon).", "HSE06 levels in VASP, 4 runs (98 to 103 atoms): 204 to 337 s each on 16 vCPUs (AMD EPYC, Intel Xeon).", "r²SCAN optical spectrum in VASP, 4 runs (98 to 103 atoms): 552 to 1,189 s each on 16 vCPUs (AMD EPYC, Intel Xeon)."]}